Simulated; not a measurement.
{"formula": "YZn2Al3", "space_group": "C2/m", "property": "plasma frequency and Fermi velocity", "method": {"name": "r²SCAN", "program": "The DFT code and BoltzTraP2 26.3.1", "known_error": "In our tests on 28 metals, its plasma frequencies missed the measured ones by 13% in the median and were mostly too high, most of all in the magnets Fe and FeSn, at 1.7 and 2.6 times the measured."}, "notes": ["BoltzTraP2 interpolated the bands from 2118 irreducible k-points. The sums over the Fermi surface are at 300 K, without spin–orbit coupling. The plasma frequency is Drude's, unscreened. All electrons are taken to have one mean free path λ, which isn't calculated. Correlations that make electrons heavier are left out."], "structure": {"cell": {"a": 15.465, "b": 4.313, "c": 6.693, "beta": 106.52}, "sites": [["Y", "4i", 0.117, 0, 0.1861], ["Zn", "4i", 0.236, 0, 0.6611], ["Zn", "4i", 0.4763, 0, 0.162], ["Al", "4i", 0.0674, 0, 0.6856], ["Al", "4i", 0.3035, 0, 0.0761], ["Al", "4i", 0.3756, 0, 0.4933]], "relaxed_in": "r²SCAN", "starting_structure": "a calculated one from the Alexandria database"}, "values": {"plasma_frequency_eV": 4.5, "rms_fermi_velocity_1e5_m_per_s": 6.32, "resistivity_times_mean_free_path_1e-16_ohm_m2": 16.9, "lowest_plasma_frequency_eV": 3.43, "highest_plasma_frequency_eV": 5.05, "resistivity_times_mean_free_path_along_best_axis_1e-16_ohm_m2": 13.9, "resistivity_times_mean_free_path_along_worst_axis_1e-16_ohm_m2": 25.6}, "ground_state": {"method": "r²SCAN", "program": "dft", "energy_above_hull_meV_per_atom": 110, "magnetic_order": "none"}, "notes_on_the_results": {"notes": ["The plasma frequency is 5.05 eV at 19° from [101], 4.83 along b and 3.43 at 26° from [10−1], with a root mean square of 4.50. On their own k-mesh, these sums have 0.35 states per eV and atom at the Fermi level.", "The resistivity times λ is 13.9 × 10⁻¹⁶ Ω m² at 17° from [101], 14.9 along b and 25.6 at 26° from c, with a harmonic mean of 16.9."]}, "run_times": {"this_property": ["r²SCAN single point with band energies, 7 runs (12 atoms, 225 k-points): from 9 s (bands at 112 k-points) to 36 s (bands at 2,118 k-points) on 16 vCPUs (AMD EPYC), summing to 1.8 min.", "BoltzTraP2, band interpolation and Boltzmann transport, 4 runs (12 atoms): from 4 s (5 bands, 112 irreducible k-points) to 23 s (6 bands, 2,118 irreducible k-points) on 4 vCPUs (AMD EPYC), summing to 38 s.", "Together these used 32 vCPU-minutes."]}}